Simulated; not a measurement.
{"formula": "Na2BeSe2", "space_group": "Ibam", "property": "electric field gradients and quadrupole couplings", "method": {"name": "r²SCAN", "program": "dft", "known_error": "In our tests on 74 crystals, 83 quadrupole couplings of various elements lay typically 10% from the measured ones, and within 25% four times in five, though small ones can be far off."}, "notes": ["The gradients are for atoms at rest. Vzz is the tensor's principal value of largest size. A coupling is the size of eQVzz/h, for the isotope's tabulated quadrupole moment Q (Stone, IAEA, INDC(NDS)-0833, 2021).", "The remaining notes are on the crystal's structure and ground state.", "The gap in r²SCAN is typically 20 to 30% too narrow, by our tests."], "structure": {"cell": {"a": 6.21, "b": 11.691, "c": 5.802}, "sites": [["Na", "8j", 0.1722, 0.3577, 0], ["Be", "4a", 0, 0, 0.25], ["Se", "8j", 0.1962, 0.1073, 0]], "relaxed_in": "r²SCAN", "starting_structure": "a calculated one, made by putting other elements into a structure from the Materials Project or the Crystallography Open Database and relaxing it with the learned potential PET-OMat"}, "values": {"sites": {"Na": {"Vzz_1e21_V_per_m2": -0.54, "asymmetry": 0.56, "Vzz_axis": "along b (towards a neighbouring Se)", "isotope": "23Na", "quadrupole_coupling_size_MHz": 1.35, "highest_NQR_line_MHz": 0.708}, "Be": {"Vzz_1e21_V_per_m2": -0.015, "asymmetry": 0.74, "isotope": "9Be", "quadrupole_coupling_size_MHz": 0.019, "highest_NQR_line_MHz": 0.01}, "Se": {"Vzz_1e21_V_per_m2": -10.1, "asymmetry": 0.11}}}, "ground_state": {"method": "r²SCAN", "program": "dft", "energy_above_hull_meV_per_atom": 0, "magnetic_order": "none"}, "run_times": {"this_property": ["r²SCAN single point with electric field gradients (10 atoms, 200 k-points): 9 s on 4 vCPUs (AMD EPYC)."]}}